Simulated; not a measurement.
{"formula": "HfMo2O8", "space_group": "C2/c", "property": "point defect", "of": {"defect": "F on O's site", "site": ["O", "8f", 0.0931, 0.1127, 0.58]}, "method": {"name": "HSE06 supercell at one k-point, with the atoms held where r²SCAN left them after a search in PBEsol, and corrected for its size", "program": "VASP 6.6.1, with our DFT code for the band gap and the permittivities, and pydefect 0.10.1 for the correction", "known_error": "Twenty donors' levels were 0.13 eV from measured ones on average, but the eight deeper than 0.1 eV were 0.3 off and the worst 1.2."}, "notes": ["Only the nearest neighbours are listed, so longer bonds may be left out.", "In such a compound of Mo, HSE06's gap may be too wide as well as too narrow, and the levels' depths err with it.", "The remaining notes are on the crystal's structure and ground state.", "In a wide-gap oxide of Ti, V, Nb, Ta, Mo or W, the gap in r²SCAN is typically 0 to 15% below the measured edge of absorption, by our tests."], "caution": "Some of these results are doubtful; see the notes after them.", "values": {"host_band_gap_eV": 4.38, "stable_charges": [1, 0], "further_charges_may_be_stable": true, "transition_levels": [{"charges": "+1/0", "above_valence_band_eV": 3.34, "below_conduction_band_eV": 1.04}]}, "structure": {"cell": {"a": 11.453, "b": 7.882, "c": 7.444, "beta": 122.28}, "sites": [["Hf", "4e", 0, 0.0192, 0.25], ["Mo", "8f", 0.2179, 0.278, 0.7577], ["O", "8f", 0.0931, 0.1127, 0.58], ["O", "8f", 0.1333, 0.4629, 0.6639], ["O", "8f", 0.1451, 0.2034, 0.2873], ["O", "8f", 0.1534, 0.1644, 0.9381]], "relaxed_in": "r²SCAN", "starting_structure": "a calculated one from the Materials Project"}, "ground_state": {"method": "r²SCAN", "program": "our DFT code", "energy_above_hull_meV_per_atom": 0, "magnetic_order": "none"}, "notes_on_the_results": {"notes": ["Charges from +1 to −1 were calculated, in a supercell of 88 atoms whose images lie 10.8 Å apart. There, at one mean-value k-point, away from Γ, VASP relaxed eleven defect structures with PBEsol, and then, with r²SCAN, the best at each charge that the defect held. A relaxation stops, often at its first step in the second functional, once it is predicted to gain under 4 meV more in the first or 8 meV in the second, and that gain is counted. One that runs out of steps may have up to 50 meV left. The size correction (after Kumagai and Oba) uses a static permittivity of 10.8 to 15.3 by axis. Of three sites it is on the one that is lowest at a charge of +1, by 0.11 and 0.12 eV in PBEsol. Its other charges were started only there, and on another site its levels may differ. Of the four sites that O has, only three were calculated.", "VASP then ran HSE06 on two of the defect's structures and on the perfect cell, with the atoms held. Those are the states that were stable in r²SCAN or might become so, and the hybrid hasn't tested any other charge. The valence-band top is the perfect cell's highest level, moved by r²SCAN's step from its k-point to the true top, and the gap of 4.4 eV is HSE06's by our DFT code. These values leave out spin–orbit coupling, which hardly changes the ground state's gap.", "As the Fermi level rises through the gap, the defect's charge goes from +1 to 0. (+1/0) lies 3.34 eV above the valence-band top and 1.04 eV below the conduction-band bottom. No negative state was found to be stable in the gap.", "Counting from the valence-band top, the study from r²SCAN's energies, in the same gap, has (+1/0) at 3.45 eV.", "At a charge of +1, it has 1 Mo at 2.00 Å, 2 Hf at 2.28 to 2.46 Å and 1 O at 2.40 Å, where O had 1 Mo at 1.86 Å, 2 Hf at 2.22 to 2.29 Å and 1 O at 2.41 Å. At a charge of 0, with one unpaired electron and 78% of the atoms' spin on one Mo, it has 1 Mo at 2.08 Å, 2 Hf at 2.19 to 2.43 Å and 2 O at 2.47 Å, where O had 1 Mo at 1.86 Å, 2 Hf at 2.22 to 2.29 Å and 2 O at 2.41 to 2.53 Å.", "At a charge of −1 the extra electrons spread widely from each of the search's usual starting structures that settled in PBEsol, whose conduction band lies too low. So four distorted starting structures were relaxed again at a k-point where that band lies 0.14 eV higher. None gave a settled structure with those electrons localised in the gap. A DX centre isn't ruled out.", "Another form of this crystal is 3 meV per atom lower, so this one may be unstable to a distortion that this supercell can't hold."]}, "run_times": {"this_property": ["Our DFT code, r²SCAN single point (22 atoms, 36 k-points): 14 s on 4 vCPUs (AMD EPYC).", "Our DFT code, HSE06 single point with band energies (22 atoms, 3×3×3 k-mesh, bands at 3 k-points): 88 s on 16 vCPUs (AMD EPYC).", "Our DFT code, r²SCAN single point with band energies (22 atoms, 75 k-points, bands at 4 k-points): 17 s on 4 vCPUs (AMD EPYC).", "Our DFT code, r²SCAN DFPT Γ-point phonons, permittivity and Born charges with their ground state (22 atoms, 36 k-points, further k-points of its own for the field's response): 57 s on 16 vCPUs (AMD EPYC).", "pydefect, finite-size charge corrections, 12 runs: 2 to 4 s each on 4 vCPUs (AMD EPYC), summing to 37 s.", "Its runs, timed or not, include those on the perfect crystal, and the semilocal search for the defect's structures."]}}